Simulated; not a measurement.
{"formula": "Er5Sb3", "space_group": "Pnma", "property": "plasma frequency and Fermi velocity", "method": {"name": "r²SCAN+rVV10", "program": "Our DFT code and BoltzTraP2 26.3.1", "known_error": "In our tests on 28 metals, its plasma frequencies missed the measured ones by 13% in the median and were mostly too high, most of all in the magnets Fe and FeSn, at 1.7 and 2.6 times the measured."}, "notes": ["BoltzTraP2 interpolated the bands from 324 irreducible k-points. The sums over the Fermi surface are at 300 K, without spin–orbit coupling. The plasma frequency is Drude's, unscreened. All electrons are taken to have one mean free path λ, which isn't calculated. Correlations that make electrons heavier are left out.", "The remaining notes are on the crystal's structure and ground state.", "Er is calculated as trivalent, with its 4f electrons held in the core, so their moment and levels are left out. Its PAW file is pslibrary's, regenerated with an added f projector that was set by agreement with VASP.", "The ground state's values with spin–orbit coupling are our DFT code's without it, plus the changes that VASP finds in r²SCAN, since our DFT code can't add it with our PAW files that hold 4f electrons in the core."], "structure": {"cell": {"a": 11.67, "b": 9.129, "c": 8.001}, "sites": [["Er", "4c", 0.0046, 0.25, 0.0242], ["Er", "4c", 0.2273, 0.25, 0.3276], ["Er", "4c", 0.2911, 0.25, 0.8432], ["Er", "8d", 0.0662, 0.0591, 0.691], ["Sb", "4c", 0.4754, 0.25, 0.096], ["Sb", "8d", 0.1743, 0.5087, 0.0633]], "relaxed_in": "r²SCAN+rVV10", "starting_structure": "a measured one from the Crystallography Open Database"}, "values": {"plasma_frequency_eV": 1.37, "rms_fermi_velocity_1e5_m_per_s": 1.73, "resistivity_times_mean_free_path_1e-16_ohm_m2": 49.5, "lowest_plasma_frequency_eV": 1.28, "highest_plasma_frequency_eV": 1.41, "resistivity_times_mean_free_path_along_best_axis_1e-16_ohm_m2": 44.1, "resistivity_times_mean_free_path_along_worst_axis_1e-16_ohm_m2": 57.3}, "ground_state": {"method": "r²SCAN+rVV10", "program": "our DFT code", "energy_above_hull_meV_per_atom": 0, "magnetic_order_without_4f_moments": "none"}, "notes_on_the_results": {"notes": ["The plasma frequency is 1.41 eV along a, 1.40 along b and 1.28 along c, with a root mean square of 1.37. On their own k-mesh, these sums have 0.63 states per eV and atom at the Fermi level.", "The resistivity times λ is 44.1 × 10⁻¹⁶ Ω m² along a, 48.8 along b and 57.3 along c, with a harmonic mean of 49.5."]}, "run_times": {"this_property": ["Our DFT code, r²SCAN+rVV10 single point with band energies, 7 runs (32 atoms, 72 k-points): from 32 s (bands at 26 k-points) to 5.3 min (bands at 320 k-points) on 16 vCPUs (Intel Xeon), summing to 19 min.", "BoltzTraP2, band interpolation and Boltzmann transport, 4 runs (32 atoms, 14 bands): from 3 s (128 irreducible k-points) to 5 s (26 irreducible k-points) on 4 vCPUs (AMD EPYC), summing to 15 s.", "Together these used 5.1 vCPU-hours."]}}